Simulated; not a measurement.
{"material": "amorphous SiO₂/largely crystalline HfO₂ with an oxide layer of Be, at 10.9×10¹⁴ cations/cm²", "family": "thinner and thicker dipole layers between amorphous silica and largely crystalline hafnia", "design": {"dopant": "Be", "codopant": null, "share": 50, "cations": 12}, "added_cations_1e14_per_cm2": {"Be": 10.88}, "method": "Learned potentials made this structure. NEP89 quenched the two films, and PET-MAD relaxed them, and then, with every mass set to 25 u, melted the middle of the stack at 5000 K, held it at 3200 K for 4.5 ps, cooled it to 1400 K in 9 ps and then to 100 K, and relaxed it. r²SCAN at 500 eV (PAW, Γ point, dipole correction) then relaxed it for up to 12 steps, towards 0.12 eV/Å. Atoms tagged 0 stayed where the potentials put them, and those tagged 2 moved as one body. The undoped stacks' and crystalline oxides' values were calculated beforehand in the DFT code, with the same PAW files. A threshold shift is the vacuum step of a blank, which is the same stack with a layer of HfO₂, less this stack's. The blank's layer has as many cations as this one. What HSE06 adds to the blank is taken from a blank with eight. No cell was tested for whether bonds still join the silica to the hafnia.", "check_against_measurements": "At this dose the method failed its check. With La, Al and Y, mean shifts from the blank were 0.37 V off, where predicting no shift gives 0.29, though the three came out in the measured order. From the stack with no layer, which wasn't the check's zero, they were 0.20 V off. The measured values were interpolated or scaled from other doses, and the other elements and quantities are unchecked at this one. No measured shift was compared for Be.", "limits": "There is no silicon channel, gate metal or fixed charge, and the layer was put at the interface by hand. The potentials have no explicit long-range electrostatics. PET-MAD's energies favour large dipoles more than r²SCAN's do, so it probably exaggerates differences between layers. The slab's free faces can set its gap. The melt's height is fixed by an assumed volume for each oxide, which the added thickness mostly repeats.", "note": "This is one small glass. Its step scatters from glass to glass by 0.6 to 1.2 V, depending on the layer, so only the mean of many is a prediction. A state's shares are as the DFT code divides it among the atoms, and another division would give other shares.", "zero_of_the_shifts": "The blank only adds HfO₂ to HfO₂, which should shift nothing, yet its vacuum step lies 0.41 ± 0.05 V from that of the stack with no layer, for an unknown cause. So the zero of these shifts is unsure by about that much, and those from the blank were mostly more negative than the measured ones. This layer's mean shift is negative from the blank and positive from the stack with no layer, so the calculation doesn't show which way it moves a threshold.", "threshold_shift_of_all_cells_V": {"mean": -0.054, "standard_error": 0.084, "cells": 128, "mean_from_the_stack_with_no_layer": 0.356}, "r2SCAN": {"vacuum_step_hafnia_less_silica_eV": -2.4, "slab_gap_eV": 3.69, "highest_filled_state_shares": {"O": 0.96, "Si": 0.03, "Hf": 0.0, "Be": 0.0}, "lowest_empty_state_shares": {"O": 0.39, "Si": 0.0, "Hf": 0.6, "Be": 0.0}, "threshold_shift_V": 0.932, "largest_force_left_eV_per_angstrom": 0.064, "dopants": {"Be": {"effective_coordination_number": 2.98, "oxygen_bond_angstrom": 1.552, "share_of_its_oxygens_on_Si": 0.63, "share_of_its_oxygens_on_Hf": 0.57}}, "Si_O_Si_bridges": 37, "oxygens_on_one_Si": 22, "O_O_bonds": 0}, "structure_from_the_learned_potentials": {"cell_angstrom": [10.5, 10.5, 28.0], "elements": "O O Si O O O O O O O Si O O O Si Si O O Si Si O O Si Si O O Si O Si Si O Si Si Si Si Si O Si Si O Si O Si O O O O O Si O O O O O O Si O O O O O O O Si O O Si O O O O O O Hf Hf Hf O O O Hf O O O O O Hf O O O Hf Hf Hf O O O Hf O O O O O Hf O O O O O O O Hf O O O O Hf O Hf O O Hf Hf O O O Hf O O O O O Hf O Hf Hf Hf Hf O Hf O O O Hf O Hf O O Be Be O Be Be O O Be O O Be Be O O O Be O Be Be Be O Be", "tags": "101000101101001011110110100000111000111111111010111100001000001000010111221122212111221111121222212112122121221211111212211122222221111211122221111111111111111111111111", "positions_angstrom": [[8.528, 8.686, 9.967], [10.096, 2.97, 6.007], [9.124, 3.064, 12.522], [10.276, 7.886, 8.13], [8.275, 9.634, 7.487], [0.673, 5.413, 7.249], [9.932, 7.87, 13.231], [6.567, 9.819, 5.342], [1.058, 6.551, 9.724], [9.423, 2.736, 10.929], [7.968, 6.648, 6.356], [2.27, 8.675, 11.344], [10.433, 0.871, 7.552], [6.603, 4.826, 8.348], [3.61, 7.839, 10.945], [10.237, 1.318, 5.997], [4.06, 3.528, 15.558], [1.403, 10.32, 17.802], [4.63, 9.606, 13.185], [1.613, 5.747, 11.006], [8.426, 7.992, 5.5], [3.312, 0.332, 10.271], [7.176, 5.258, 12.7], [3.906, 7.888, 7.906], [3.217, 6.251, 11.022], [9.047, 0.356, 5.373], [1.273, 0.52, 8.383], [5.052, 3.951, 6.527], [8.095, 9.594, 5.874], [8.754, 8.41, 8.439], [4.983, 0.634, 12.61], [1.899, 10.181, 10.878], [3.335, 1.929, 9.758], [2.573, 0.771, 5.843], [4.541, 2.48, 6.977], [5.128, 10.182, 6.007], [1.241, 0.588, 11.988], [0.822, 6.776, 15.899], [8.407, 7.954, 13.514], [8.696, 5.075, 10.142], [7.167, 4.448, 9.82], [1.078, 5.934, 12.462], [4.642, 7.644, 16.507], [3.634, 2.678, 11.138], [0.923, 4.279, 10.515], [2.347, 10.496, 7.278], [8.807, 4.644, 12.955], [4.578, 6.407, 7.757], [9.934, 4.032, 9.947], [4.691, 8.409, 12.081], [6.504, 4.94, 11.268], [7.115, 2.855, 9.804], [7.896, 7.128, 7.925], [5.435, 1.147, 6.689], [3.135, 2.264, 6.181], [9.962, 4.317, 6.969], [10.381, 2.547, 13.384], [4.354, 2.448, 8.584], [2.32, 7.533, 7.667], [6.473, 6.124, 5.999], [8.878, 5.3, 6.246], [1.109, 0.936, 5.162], [4.146, 8.264, 9.474], [0.96, 6.769, 8.143], [9.624, 3.639, 8.416], [4.681, 8.892, 6.892], [5.628, 5.337, 7.15], [1.846, 1.929, 9.03], [3.78, 10.468, 5.083], [7.697, 2.433, 12.837], [1.621, 7.501, 14.678], [0.925, 10.014, 9.576], [5.784, 5.635, 20.906], [7.039, 2.133, 22.488], [8.59, 3.834, 17.536], [6.091, 2.256, 18.794], [8.507, 5.637, 21.093], [5.785, 2.133, 20.906], [5.747, 0.384, 22.862], [7.11, 0.548, 13.073], [5.745, 7.39, 22.862], [2.849, 1.861, 13.611], [10.336, 5.916, 14.887], [10.442, 7.897, 16.752], [0.492, 3.885, 22.854], [9.623, 7.385, 21.381], [1.697, 7.591, 19.035], [8.527, 9.163, 17.954], [9.658, 5.515, 17.456], [3.283, 0.17, 17.542], [9.774, 1.662, 15.242], [7.041, 9.132, 22.488], [7.161, 3.952, 19.11], [3.259, 2.136, 21.102], [5.788, 9.13, 20.904], [9.622, 3.885, 21.38], [0.493, 0.384, 22.855], [7.325, 0.755, 18.928], [8.509, 9.134, 21.094], [4.542, 3.838, 19.108], [5.992, 8.634, 16.79], [4.371, 7.388, 21.392], [10.046, 0.433, 19.375], [8.189, 7.383, 22.911], [2.934, 3.885, 22.914], [4.437, 7.176, 19.304], [5.746, 3.887, 22.863], [1.789, 4.037, 18.95], [8.186, 3.885, 22.906], [1.784, 9.134, 22.487], [9.824, 3.69, 19.225], [0.492, 7.385, 22.855], [2.72, 1.962, 18.267], [6.544, 2.895, 16.873], [5.921, 5.7, 18.818], [5.898, 9.609, 14.232], [0.665, 2.087, 18.805], [0.535, 5.629, 20.898], [7.091, 7.302, 18.873], [1.785, 5.633, 22.486], [7.041, 5.635, 22.487], [9.71, 7.258, 19.258], [1.719, 5.94, 16.92], [4.868, 6.082, 16.975], [9.622, 0.386, 21.382], [3.257, 9.138, 21.102], [2.933, 0.386, 22.917], [3.258, 5.637, 21.1], [0.532, 2.133, 20.9], [8.188, 0.384, 22.909], [4.373, 0.386, 21.393], [4.83, 0.278, 18.907], [8.502, 7.223, 17.286], [0.1, 9.076, 18.694], [6.686, 9.402, 18.856], [4.374, 3.887, 21.39], [7.236, 5.474, 16.992], [5.717, 4.432, 15.785], [3.508, 0.88, 15.75], [0.534, 9.13, 20.9], [8.505, 2.134, 21.093], [1.786, 2.134, 22.486], [2.931, 7.385, 22.915], [0.76, 5.758, 18.746], [3.507, 8.507, 17.327], [3.158, 9.588, 13.894], [3.138, 7.675, 18.637], [1.21, 1.496, 13.208], [6.334, 4.702, 13.96], [3.492, 2.28, 15.005], [8.188, 9.561, 11.066], [9.929, 2.126, 17.199], [7.937, 8.037, 15.14], [2.512, 0.428, 14.542], [0.965, 0.746, 14.716], [7.922, 9.244, 12.613], [7.966, 1.874, 10.453], [9.462, 4.752, 14.537], [7.436, 6.807, 12.913], [8.243, 0.596, 14.735], [4.291, 7.562, 14.966], [3.802, 1.796, 12.346], [8.975, 3.618, 15.43], [2.954, 8.129, 14.475], [6.662, 8.874, 15.354], [3.114, 3.411, 18.641], [7.747, 0.533, 11.094], [0.525, 6.863, 13.508]]}, "structure_after_r2SCAN": {"cell_angstrom": [10.5, 10.5, 28.0], "elements": "O O Si O O O O O O O Si O O O Si Si O O Si Si O O Si Si O O Si O Si Si O Si Si Si Si Si O Si Si O Si O Si O O O O O Si O O O O O O Si O O O O O O O Si O O Si O O O O O O Hf Hf Hf O O O Hf O O O O O Hf O O O Hf Hf Hf O O O Hf O O O O O Hf O O O O O O O Hf O O O O Hf O Hf O O Hf Hf O O O Hf O O O O O Hf O Hf Hf Hf Hf O Hf O O O Hf O Hf O O Be Be O Be Be O O Be O O Be Be O O O Be O Be Be Be O Be", "tags": "101000101101001011110110100000111000111111111010111100001000001000010111221122212111221111121222212112122121221211111212211122222221111211122221111111111111111111111111", "positions_angstrom": [[8.53, 8.662, 9.973], [10.096, 2.97, 6.007], [9.09, 2.968, 12.5], [10.276, 7.886, 8.13], [8.275, 9.634, 7.487], [0.673, 5.413, 7.249], [9.872, 7.863, 13.334], [6.567, 9.819, 5.342], [1.036, 6.522, 9.72], [9.399, 2.666, 10.91], [7.968, 6.648, 6.356], [2.252, 8.635, 11.326], [10.433, 0.871, 7.552], [6.603, 4.826, 8.348], [3.584, 7.791, 10.932], [10.237, 1.318, 5.997], [3.97, 3.375, 15.492], [1.256, 10.066, 17.783], [4.563, 9.505, 13.197], [1.576, 5.726, 11.005], [8.426, 7.992, 5.5], [3.287, 0.321, 10.304], [7.14, 5.167, 12.68], [3.906, 7.888, 7.906], [3.184, 6.206, 11.023], [9.047, 0.356, 5.373], [1.273, 0.52, 8.383], [5.052, 3.951, 6.527], [8.095, 9.594, 5.874], [8.754, 8.41, 8.439], [4.901, 0.541, 12.632], [1.868, 10.136, 10.859], [3.336, 1.916, 9.758], [2.573, 0.771, 5.843], [4.541, 2.48, 6.977], [5.128, 10.182, 6.007], [1.151, 0.512, 11.959], [0.722, 6.607, 15.9], [8.332, 7.883, 13.523], [8.664, 5.019, 10.173], [7.142, 4.395, 9.808], [1.028, 5.956, 12.452], [4.512, 7.446, 16.471], [3.626, 2.65, 11.15], [0.885, 4.253, 10.551], [2.347, 10.496, 7.278], [8.761, 4.539, 12.944], [4.578, 6.407, 7.757], [9.907, 3.994, 9.956], [4.66, 8.324, 12.086], [6.456, 4.858, 11.256], [7.105, 2.802, 9.776], [7.896, 7.128, 7.925], [5.435, 1.147, 6.689], [3.135, 2.264, 6.181], [9.962, 4.317, 6.969], [10.344, 2.464, 13.378], [4.354, 2.448, 8.584], [2.32, 7.533, 7.667], [6.473, 6.124, 5.999], [8.878, 5.3, 6.246], [1.109, 0.936, 5.162], [4.139, 8.246, 9.48], [0.96, 6.769, 8.143], [9.624, 3.639, 8.416], [4.681, 8.892, 6.892], [5.628, 5.337, 7.15], [1.844, 1.922, 9.04], [3.78, 10.468, 5.083], [7.677, 2.33, 12.858], [1.546, 7.375, 14.731], [0.926, 9.983, 9.543], [5.608, 5.391, 20.885], [6.863, 1.889, 22.466], [8.446, 3.613, 17.505], [5.928, 2.045, 18.755], [8.331, 5.393, 21.072], [5.609, 1.89, 20.884], [5.571, 0.14, 22.841], [7.031, 0.462, 13.053], [5.569, 7.146, 22.841], [2.763, 1.719, 13.586], [10.235, 5.783, 14.874], [10.303, 7.687, 16.765], [0.316, 3.642, 22.833], [9.447, 7.142, 21.359], [1.551, 7.37, 19.029], [8.359, 8.931, 17.951], [9.514, 5.294, 17.453], [3.115, -0.042, 17.506], [9.684, 1.512, 15.192], [6.865, 8.888, 22.466], [6.987, 3.727, 19.092], [3.083, 1.892, 21.08], [5.611, 8.886, 20.883], [9.446, 3.641, 21.358], [0.317, 0.141, 22.834], [7.138, 0.532, 18.905], [8.333, 8.89, 21.072], [4.358, 3.589, 19.102], [5.852, 8.438, 16.783], [4.195, 7.144, 21.371], [9.879, 0.203, 19.353], [8.012, 7.14, 22.889], [2.758, 3.642, 22.893], [4.263, 6.937, 19.28], [5.57, 3.644, 22.841], [1.613, 3.81, 18.949], [8.01, 3.642, 22.885], [1.608, 8.89, 22.466], [9.637, 3.435, 19.21], [0.316, 7.141, 22.834], [2.538, 1.727, 18.259], [6.409, 2.702, 16.839], [5.763, 5.483, 18.794], [5.814, 9.512, 14.257], [0.484, 1.86, 18.786], [0.359, 5.386, 20.877], [6.927, 7.076, 18.865], [1.609, 5.389, 22.465], [6.864, 5.392, 22.466], [9.551, 7.028, 19.246], [1.592, 5.739, 16.922], [4.736, 5.888, 16.94], [9.446, 0.142, 21.36], [3.081, 8.894, 21.08], [2.757, 0.142, 22.896], [3.081, 5.393, 21.079], [0.356, 1.889, 20.878], [8.012, 0.14, 22.888], [4.197, 0.142, 21.372], [4.642, 0.031, 18.886], [8.354, 7.006, 17.26], [-0.065, 8.852, 18.675], [6.509, 9.172, 18.835], [4.197, 3.644, 21.369], [7.095, 5.266, 16.983], [5.619, 4.272, 15.729], [3.378, 0.737, 15.747], [0.358, 8.887, 20.878], [8.329, 1.891, 21.072], [1.61, 1.891, 22.465], [2.755, 7.142, 22.894], [0.612, 5.548, 18.73], [3.356, 8.28, 17.289], [3.082, 9.446, 13.891], [2.98, 7.443, 18.588], [1.138, 1.393, 13.188], [6.297, 4.618, 13.943], [3.39, 2.123, 14.974], [8.145, 9.508, 11.076], [9.791, 1.922, 17.16], [7.811, 7.899, 15.14], [2.411, 0.279, 14.509], [0.873, 0.596, 14.686], [7.828, 9.156, 12.608], [7.949, 1.804, 10.414], [9.369, 4.613, 14.525], [7.427, 6.711, 12.878], [8.159, 0.444, 14.723], [4.215, 7.396, 14.919], [3.728, 1.699, 12.319], [8.876, 3.474, 15.411], [2.881, 7.974, 14.438], [6.54, 8.733, 15.361], [2.932, 3.172, 18.644], [7.716, 0.48, 11.097], [0.444, 6.82, 13.523]]}, "run_times": ["melt and quench of 2 cells with the learned potential PET-MAD, 64 runs (168 atoms): 2,757 to 4,748 s each on 4 vCPUs (AMD EPYC, Intel Xeon).", "r²SCAN relaxation, 128 runs (168 atoms): 110 to 756 s each on 16 vCPUs (AMD EPYC, Intel Xeon).", "HSE06 single point, 4 runs (168 atoms): 396 to 638 s each on 16 vCPUs (AMD EPYC, Intel Xeon)."]}